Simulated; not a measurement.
{"formula": "Fe2CoNi8", "space_group": "C2/m", "property": "magnetic ground state among collinear orders", "method": {"name": "r²SCAN", "program": "dft", "known_error": "On metals of V to Ni other than oxides and halides in our tests, it told rightly whether a magnet has a net moment or is an antiferromagnet in 82 of 96, made strong magnets' net moments 14% too large on average, and gave moments to 13 of 22 that have no magnetic order. Its competing phases and elements may have used any of our builds. Put on one zero, their energies agreed within 0.13 meV per atom in nine of ten, but about one magnetic run in fifty ended in another state."}, "notes": ["The moments are spins alone, and a site's is that within a sphere whose radius is about 0.4 of its atom's shortest bond.", "A label such as Ni1 counts that element's sites, in the structure's order.", "Moments that are too large can reverse the polarisation's sign, as they do in iron.", "r²SCAN puts the magnetic metals Cr, Fe and Co too low in energy beside many of their compounds, so one that has been made can seem unstable, most of all where that element is among its competing phases.", "In our tests r²SCAN made most magnetic metals' net moments too large, a few by over half. A weak moment can be several times too large, and even a large one may not be real."], "caution": "Some of these results are doubtful; see the notes after them.", "values": {"magnetic_order": "ferromagnetic", "kind_of_order_is_decided_in_this_method": true, "net_moment_μB_per_formula_unit": 13.55, "magnetisation_T": 1.33, "site_moments_μB": {"Fe": 3.06, "Co": 2.09, "Ni1": 0.78, "Ni2": 0.79, "Ni3": 0.76, "Ni4": 0.77}, "spin_polarisation_at_fermi_level_percent": -64, "list_of_orders": [{"order": "parallel spins", "energy_meV_per_magnetic_atom": 0}, {"order": "spins opposed in none of the Fe–Fe pairs at 2.57 Å, none of the Co–Fe pairs at 3.52 Å and all of the Fe–Fe pairs at 4.21 Å", "energy_meV_per_magnetic_atom": 66}, {"order": "Co opposed to Fe (spins opposed in none of the Fe–Fe pairs at 2.57 Å, all of the Co–Fe pairs at 3.52 Å and none of the Fe–Fe pairs at 4.21 Å) (1.5 μB on Co)", "energy_meV_per_magnetic_atom": 70}, {"order": "spins opposed in all of the Fe–Fe pairs at 2.57 Å, none of the Co–Fe pairs at 3.52 Å and none of the Fe–Fe pairs at 4.21 Å", "energy_meV_per_magnetic_atom": 70}]}, "structure": {"cell": {"a": 12.634, "b": 3.518, "c": 5.539, "beta": 105.35}, "sites": [["Fe", "4i", 0.2756, 0, 0.3559], ["Co", "2a", 0, 0, 0], ["Ni", "4i", 0.0916, 0, 0.45], ["Ni", "4i", 0.1792, 0, 0.9097], ["Ni", "4i", 0.3625, 0, 0.8171], ["Ni", "4i", 0.4559, 0, 0.2707]], "relaxed_in": "r²SCAN", "starting_structure": "a calculated one from the Alexandria database"}, "ground_state": {"method": "r²SCAN", "program": "dft", "energy_above_hull_meV_per_atom": 51}, "notes_on_the_results": {"notes": ["By their coarse meshes of k-points, the list's energies can be several meV off.", "The polarisation is averaged over about 0.1 eV, and is negative since it favours the minority spin.", "Another structure of this formula, one from Alexandria in space group C2/m too but with its atoms arranged differently, lies 18 meV per atom below the crystal.", "This is the lowest state found from 17 collinear starts. The list's distances and energies, per Fe or Co or Ni atom, are from rougher runs with fewer k-points, on the structure relaxed from parallel spins. With the two compared states relaxed and with the full k-points, the best other state lies 65 meV per Fe or Co or Ni atom higher. The list leaves out further states, from +80 up."]}}